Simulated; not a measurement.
{"material": "amorphous Al₃₀Si₃₀Mg₂₆P₁₄ oxide", "nominal_atomic_percent": {"Al": 11.28, "Mg": 9.77, "O": 62.41, "P": 5.26, "Si": 11.28}, "how_its_cells_were_made": "The learned potential PET-MAD-S 1.6 cooled 6 melts of about 97 atoms (starting temperature 3700 to 4400 K) at 81 to 97 K/ps, with its pressure corrected to DFT's, to 45% of their starting temperature, and then to 300 K in a few ps. VASP, in r²SCAN+rVV10 without spin, then relaxed each glass's atoms and volume at 0 K. Springs kept the hot anions from pairing. So fast a quench leaves more disorder than a real glass has, and the composition may really crystallise or unmix.", "cell": "Number 3 of 6. One cell's values scatter about the glass's.", "atoms_in_the_cell": {"Al": 11, "Mg": 10, "O": 61, "P": 5, "Si": 11}, "structure": {"method": "A learned potential's quench, last relaxed in r²SCAN+rVV10 by our DFT code.", "cubic_cell_side_angstrom": 10.598, "positions_angstrom": {"Al": [[5.83, 8.71, 4.6], [10.06, 0.25, 4.17], [3.92, 8.03, 2.58], [4.93, 2.78, 2.24], [4.17, 6.96, 7.8], [8.31, 4.12, 10.2], [8.27, 6.61, 3.71], [10.2, 2.97, 7.78], [2.51, 4.78, 2.66], [1.99, 4.84, 8.91], [9.91, 2.89, 4.88]], "Mg": [[2.21, 7.0, 0.18], [4.56, 8.96, 10.21], [4.53, 1.03, 9.65], [4.74, 2.41, 6.61], [9.54, 9.28, 9.4], [10.19, 5.69, 6.17], [7.41, 4.32, 5.8], [1.04, 0.4, 7.25], [0.93, 7.66, 2.55], [2.41, 8.51, 5.38]], "O": [[2.93, 6.32, 8.84], [1.53, 8.68, 0.99], [4.47, 8.65, 8.2], [8.91, 5.71, 10.44], [7.38, 8.2, 3.51], [7.91, 8.6, 8.34], [0.6, 2.06, 6.18], [9.34, 10.05, 2.86], [5.2, 4.95, 10.2], [4.06, 7.65, 0.9], [7.91, 3.46, 1.17], [6.58, 2.34, 5.91], [2.46, 9.75, 6.97], [4.97, 7.12, 3.98], [0.26, 10.55, 10.4], [10.54, 2.24, 0.9], [8.72, 3.53, 3.63], [6.82, 0.63, 1.88], [0.45, 9.87, 5.2], [1.77, 6.06, 1.85], [3.08, 10.4, 10.27], [7.52, 5.47, 2.59], [1.19, 4.05, 7.53], [6.35, 3.33, 3.06], [3.34, 5.24, 4.15], [9.53, 7.45, 2.69], [6.56, 0.06, 4.43], [8.52, 5.87, 5.2], [4.56, 1.36, 3.11], [9.36, 2.99, 9.41], [2.79, 3.71, 9.96], [5.97, 10.34, 10.21], [3.72, 6.71, 6.1], [1.9, 3.19, 2.48], [0.72, 5.41, 9.93], [5.56, 5.07, 5.38], [6.54, 8.18, 6.19], [8.86, 1.2, 5.1], [4.52, 0.72, 7.67], [4.88, 3.63, 8.12], [2.51, 8.22, 3.53], [8.53, 0.67, 10.24], [7.16, 4.24, 8.87], [5.67, 6.06, 8.05], [8.84, 8.67, 5.91], [0.12, 1.76, 3.56], [3.12, 3.03, 5.86], [5.11, 9.36, 2.94], [10.37, 7.64, 9.89], [10.45, 9.52, 7.69], [9.16, 3.55, 6.46], [4.47, 9.43, 5.58], [0.29, 1.55, 8.63], [4.06, 4.29, 1.79], [4.86, 2.44, 0.45], [0.65, 7.42, 5.97], [1.76, 0.61, 1.83], [7.37, 10.49, 6.83], [0.67, 4.23, 4.98], [9.73, 5.93, 8.07], [7.96, 9.06, 0.94]], "P": [[5.73, 4.71, 8.75], [4.43, 5.95, 4.92], [10.04, 6.22, 9.52], [7.65, 8.92, 6.91], [7.67, 3.95, 2.6]], "Si": [[4.05, 9.86, 7.11], [7.31, 10.53, 0.47], [7.33, 0.97, 5.59], [10.07, 1.48, 10.11], [8.54, 8.75, 2.44], [10.45, 8.77, 6.29], [5.71, 0.27, 3.01], [0.95, 1.98, 2.15], [1.61, 3.37, 6.02], [4.11, 3.88, 0.2], [1.7, 10.2, 0.54]]}}, "density": {"method": "The volume that VASP's r²SCAN+rVV10 gave after the learned potential's quench.", "known_error": "It was 4% from the measured density (root mean square) in 45 oxide glasses and dense films.", "g_per_cm3": 2.76}, "thermal_conductivity": {"method": "Calculated by the harmonic theory of Allen and Feldman, in r²SCAN+rVV10 without spin, by our plane-wave PAW DFT code. That relaxed the cell's atoms again at its volume, to 0.003 eV/Å, and found its force constants by perturbation theory, at 500 eV and Γ. They were interpolated to 4×4×4 wavevectors, with the long-ranged forces of the Born charges. A mode's diffusivity sums its couplings to the others by the heat flux, and we gave that sum's delta function a Gaussian's standard deviation of 1.5 meV, which is four spacings of the lower half of the modes. The modes have Bose–Einstein statistics, and the structure is frozen at every temperature. Anharmonicity, the long free paths of sound waves, any electrons' heat and a film's interfaces are left out.", "known_error": "It usually reads low, and it failed its check on films. For about 55 bulk oxide glasses at room temperature, it gave a median 0.8 of the measured value, and 0.65 to 1.1 for eight in ten. About a quarter of those were measured as diffusivities, which we multiplied by our own heat capacities. For 19 oxide and nitride films the median was 0.8 too, but that range was 0.5 to 1.6, and it predicted the changes between one laboratory's films no better than assuming none. In–Zn and In–Ga–Zn oxides read 0.45 to 0.75, and no oxide of Hf or Zr could be checked. Other temperatures are nearly unchecked, and the cold values can be much lower still, as Si₃N₄'s was at 100 K.", "at_300_k_w_per_m_k": 1.01, "along_x_y_and_z_at_300_k_w_per_m_k": [1.0, 1.02, 0.999], "by_temperature_w_per_m_k": {"100 K": 0.48, "150 K": 0.688, "200 K": 0.832, "250 K": 0.934, "300 K": 1.01, "400 K": 1.1, "500 K": 1.16, "600 K": 1.19}}, "dielectric_response": {"method": "Perturbation theory in r²SCAN+rVV10 by our DFT code, on a shifted 2×2×2 mesh, with the ions' part from the harmonic modes at Γ. One soft mode can dominate that part in a cell.", "known_error": "These weren't themselves checked against measurements. In 356 oxide cells both constants were a median 2% above those of a method in VASP, whose static constant erred by about 25% against measured oxides. That one was 1.6 to 1.8 times too high for five of nine films with much La or Zr, and only 0.4 to 0.6 of the four highest measured constants, those of Nb₂O₅, SrTa₂O₆, LaLuO₃ and a bismuth borate.", "electronic_dielectric_constant": 2.51, "static_dielectric_constant": 6.7, "mean_born_charges_e": {"Al": 2.75, "Mg": 2.04, "O": -1.67, "P": 3.43, "Si": 3.08}}, "run_times": ["r²SCAN+rVV10 relaxation, perturbation theory with a field and Allen–Feldman sums in our DFT code (98 atoms): 397 s on 16 vCPUs (AMD EPYC)."]}